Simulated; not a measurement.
{"film": "amorphous In–Ga–Zn oxide (In:Ga:Zn = 1:2:1)", "defect": "one H in an oxygen vacancy", "method": "Plane-wave PAW DFT in VASP 6.6.1, with the potentials In_d, Ga_d_GW, Zn, O and H, at 450 eV, in a periodic amorphous cell of about 72 metal atoms, made self-consistent at the one k-point (¼, ¼, ¼). Each run begins with a rough one in PBEsol, which in a charged cell gives a BRMIX warning, as it starts from neutral atoms. Every run is a single point at a structure that r²SCAN relaxed in our DFT code, in a cell that a learned potential had quenched. A defect's structure is a minimum from a search about one site. It needn't be the lowest there, nor its charge the stable one. The cell has one defect for about 100 O, and a uniform background cancels any charge. Its O are matched to the perfect film's by the least movement, which also names any vacant site, and a distance from the defect is from the nearest of that site and its H. r²SCAN and LAK are meta-GGAs, and HSE06 is a screened hybrid. A shift is a core electron's binding energy, as XPS sees it, less its element's mean in the perfect cell. An initial-state shift has no hole, and is that of the depth of r²SCAN's 1s level, for the metals too. A shift with the hole comes from the cost in total energy of taking an electron from one atom's O 1s, In 3d, Ga 2p or Zn 2p shell and out of the cell, while the valence electrons relax, without spin, and the atoms and the other core electrons are held. That cost less the 1s level's depth is set against its mean over eight O, or two atoms of that metal, drawn at random from the perfect cell, and the difference is added to the initial-state shift. A defect's cell is aligned with the perfect one on the levels of the half of the atoms that lie furthest from the defect. The atoms described are any hydroxyl's O, the nearest metal to any H on metal and, where electrons are trapped, the nearby metal or pair of metals whose spheres gain most s electrons in r²SCAN. Beside an H, those must also match the metals that hold the electrons in our DFT code. If that leaves no O or no metal, the most changed one is added, which is that within 4 Å whose 1s level the defect moves most, up or down. In, Ga and Zn count as bonded to O within 2.65, 2.35 and 2.5 Å, and to H within 2.45, 2.2 and 2.25, and H to O within 1.3.", "film's_making": "The film is modelled by 8 cubic, periodic and stoichiometric cells of 171 atoms, with no surface and no hydrogen of their own. A learned potential cooled each from a melt, at 10 K/ps from 1,900 to 700 K, at no pressure. r²SCAN relaxed the cells to zero pressure, though a cube keeps a shear stress of about 1 GPa, and aged them: it put a vacancy (neutral, and +2) or a proton at each O, or a hydride beside each metal atom, relaxed, undid that and relaxed again, and kept any form that was over 0.04 eV lower with no O–O or metal–metal bond. A wider search can still find lower ones. A sputtered or ALD film isn't made so, and its structure may differ.", "known_errors": "An initial-state shift can have the wrong sign beside a defect: in our first 450 or so defects, r²SCAN's hole added 0.4 to 1.0 eV at a hydroxyl, and took 0.3 to 1.0 eV from a metal with trapped electrons, 0.2 ± 0.1 from a hydride's metal and 0.1 ± 0.2 from an O beside a vacancy. Beside a charged defect that was alone, with no free carriers, the shifts would be roughly 0.2 eV higher for each positive charge and lower for each negative one, which can be 100% of them, and that isn't added. The few drawn atoms leave the zero of the shifts with a hole unsure by about 0.04 eV, or 8% of a shift of 0.5 eV. In five defects' cells, a cutoff of 600 eV or four k-points moved r²SCAN's shifts by at most 0.01 eV, or 2% of their mean size. Between gases, such shifts were within about 5% of those of PySCF with all electrons, though each metal had only two or three gases. No larger cell was tried, and no second code has repeated a film.", "lab_check": "Against hydroxyls' measured O 1s shifts in eight crystalline hydroxides and oxyhydroxides, r²SCAN's were 14% (0.16 eV) off on average, mostly too small, which passes our bar of 25%. LAK's and HSE06's were 12% off. In amorphous InGaZnO₄, ZnGa₂O₄ and ZnAl₂O₄, seven separations of O 1s from a metal's line, less the same in that metal's own oxide, were 92% (0.23 eV) off in r²SCAN, which misses that bar, though the sources themselves scatter by 0.1 to 0.3 eV. The shifts of metal–metal bonds in GaSe and InSe had the right sign and were 33% too small, but are too few for a test. No shift at a vacancy or a hydride was checked.", "series": "XPS shifts: single H atoms in oxygen vacancies in amorphous In–Ga–Zn oxide (In:Ga:Zn = 1:2:1)", "cell": {"name": "cell 8, site 122", "atoms_with_no_defect": "In18 Ga36 Zn18 O99", "side_Å": 12.93, "film's_density_g/cm³": 5.66}, "charge": "+1", "hydrogen_is": "H on metal", "metals_about_the_vacant_site_in_the_perfect_film": "InGa2", "atoms_within_4_Å_of_the_defect_or_described_below,_by_their_numbers_in_this_cell,_xyz_in_Å": "the vacant site: -0.66 0.20 -0.19; H 170: 0.00 0.00 0.00; Ga 29: 0.74 1.33 -0.31; O 150: -2.43 -0.36 -1.22; Ga 34: -1.45 -1.81 -0.66; O 106: -0.02 -2.81 -0.12; O 95: 0.57 2.49 1.19; O 149: -3.01 0.63 1.33; O 118: 0.29 2.56 -1.60; O 158: 2.60 1.34 -0.65; O 115: 1.49 -0.39 -2.58; O 111: -2.20 -2.33 1.07; In 12: -3.85 0.95 -0.49; O 155: -0.80 1.01 3.03; Ga 26: 0.91 1.59 2.78; O 160: -2.78 2.55 -1.38; In 16: -2.04 2.32 2.06; Ga 22: -1.27 2.68 -2.55; O 116: 2.50 0.70 2.44; Ga 32: -3.25 -1.07 2.00; O 102: -1.86 -2.44 -2.36; O 125: -1.02 1.23 -3.70; Ga 28: -3.24 -1.06 -2.76; Ga 21: 1.40 -3.47 -1.03; Ga 27: 0.38 0.06 -3.94; Ga 19: 3.02 0.80 -2.42", "atoms": [{"line": "O 1s of atom 111", "is": "the most changed O within 4 Å", "neighbours_(and_how_many_O_each_metal_has)": "Ga at 1.88 Å (4 O), Ga at 1.94 Å (5 O), Ga at 1.96 Å (4 O)", "from_the_defect_Å": 3.22, "in_the_perfect_film": "Ga at 1.85 Å (4 O), Ga at 1.90 Å (5 O), Ga at 2.05 Å (5 O)", "moved_from_there_Å": 0.34, "initial-state_shift_in_r²SCAN_eV": 0.71, "of_which_the_change_from_the_perfect_film_eV": 0.76, "shift_with_the_hole_eV": {"r²SCAN": 0.78, "LAK": 0.81, "HSE06": 0.81}}, {"line": "Ga 2p of atom 29", "is": "the nearest metal to an H on metal", "neighbours": "O at 1.84, 1.89 and 1.91 Å; H at 1.55 Å; nearest metal Zn at 2.95 Å", "from_the_defect_Å": 1.55, "in_the_perfect_film": "O at 1.83, 1.86, 1.88, 1.98 and 2.22 Å; nearest metal Ga at 2.80 Å", "moved_from_there_Å": 0.53, "initial-state_shift_in_r²SCAN_eV": -0.06, "of_which_the_change_from_the_perfect_film_eV": -0.01, "shift_with_the_hole_eV": {"r²SCAN": -0.12, "LAK": -0.15, "HSE06": -0.15}}], "other_atoms_within_4_Å": {"columns": "the atom (and its neighbours), its distance from the defect in Å, its initial-state shift in r²SCAN, and the change in that from the perfect film, in eV", "rows": ["O 150 (InGa2, was InGa2Zn) 2.12 -0.04 0.23", "Ga 34 (4 O, was 5 O) 2.20 0.41 0.48", "O 106 (Ga3) 2.81 0.29 0.34", "O 95 (Ga2Zn, was InGa2Zn) 2.82 0.10 -0.04", "O 149 (In2Ga) 2.83 0.02 0.25", "O 118 (Ga2Zn) 2.91 -0.30 0.04", "O 158 (Ga2Zn) 2.99 0.14 0.05", "O 115 (InGa2, was Ga3) 3.01 -0.14 -0.20", "In 12 (5 O) 3.29 -0.11 0.10", "O 155 (InGaZn) 3.30 -0.20 0.32", "Ga 26 (4 O) 3.33 -0.26 -0.04", "O 160 (InGa2, was In2Ga2) 3.38 0.51 -0.16", "In 16 (4 O, was 6 O) 3.38 0.57 0.56", "Ga 22 (4 O) 3.48 0.06 -0.19", "O 116 (Ga2Zn) 3.56 0.21 -0.12", "Ga 32 (4 O) 3.61 0.62 0.41", "O 102 (InGa2) 3.62 -0.40 -0.10", "O 125 (InGa2) 3.68 0.25 -0.22", "Ga 28 (5 O) 3.85 -0.20 0.28", "Ga 21 (4 O) 3.88 0.11 0.02", "Ga 27 (4 O) 3.90 -0.12 -0.28", "Ga 19 (5 O) 3.95 -0.05 0.01"]}, "initial-state_shifts_in_r²SCAN_of_the_cell's_98_O": {"mean_change_from_the_perfect_film_of_the_13_within_4_Å_eV": 0.09, "greatest_eV": {"here": 0.85, "at_the_same_sites_in_the_perfect_film": 0.93}, "number_over_+0.8_eV": {"here": 1, "at_the_same_sites_in_the_perfect_film": 1}}, "rough_addition_to_the_shifts_beside_the_defect_if_it_were_alone,_with_no_background_or_free_carriers,_as_a_point_charge_in_the_film's_calculated_static_permittivity_eV": 0.21, "mean_seconds_for_one_hole_on_16_vCPUs,_with_the_last_two_starting_from_r²SCAN's_orbitals": {"the start in PBEsol": 282, "r²SCAN": 507, "LAK": 520, "HSE06": 2888}, "run_times": ["r²SCAN ground state, with core levels and field gradients, in VASP, 2 runs (171 atoms): 720 to 1,015 s each on 16 vCPUs (AMD EPYC, Intel Xeon).", "single points with a core hole in r²SCAN, then LAK, then HSE06, in VASP, 2 runs (171 atoms): 3,305 to 5,093 s each on 16 vCPUs (AMD EPYC, Intel Xeon).", "LAK ground state, with core levels and field gradients, in VASP (171 atoms): 651 s on 16 vCPUs (Intel Xeon).", "HSE06 ground state, with core levels and field gradients, in VASP (171 atoms): 3,133 s on 16 vCPUs (Intel Xeon)."]}